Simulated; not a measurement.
{"formula": "Y2Cu2In", "space_group": "P4/mbm", "property": "Raman spectrum", "method": {"name": "harmonic modes at Γ, from force constants by perturbation theory in r²SCAN", "program": "The DFT code, with our own scripts for the modes and their symmetries", "known_error": "In our tests on 8 metals, half of 23 measured Raman lines were met within 2.1%, but three were 13 to 15% off."}, "notes": ["The lines' areas aren't calculated.", "The k-points can move a metal's low modes far: in our tests a denser mesh raised one by half in one metal, and made a large imaginary one real in another."], "caution": "Some of these results are doubtful; see the notes after them.", "structure": {"cell": {"a": 7.501, "c": 3.747}, "sites": [["Y", "4g", 0.174, 0.674, 0], ["Cu", "4h", 0.3808, 0.8808, 0.5], ["In", "2b", 0, 0, 0.5]], "relaxed_in": "r²SCAN", "starting_structure": "a calculated one from the Materials Project"}, "values": {"lines_allowed_by_symmetry": 8, "strongest_line_cm-1": null, "strongest_line_percent_of_area": null, "strongest_line_efficiency_1e-9_per_cm_per_sr": null, "total_efficiency_1e-9_per_cm_per_sr": null, "lines": [{"frequency_cm-1": 87, "symmetry": "B1g", "kinetic_energy_and_motion": "Y 59%, Cu 41%"}, {"frequency_cm-1": 99, "symmetry": "A1g", "kinetic_energy_and_motion": "Y 73%, Cu 27%"}, {"frequency_cm-1": 106, "symmetry": "Eg", "kinetic_energy_and_motion": "Y 73%, Cu 27%"}, {"frequency_cm-1": 135, "symmetry": "B1g", "kinetic_energy_and_motion": "Cu 59%, Y 41%"}, {"frequency_cm-1": 149, "symmetry": "Eg", "kinetic_energy_and_motion": "Cu 73%, Y 27%"}, {"frequency_cm-1": 151, "symmetry": "B2g", "kinetic_energy_and_motion": "Y 97%"}, {"frequency_cm-1": 180, "symmetry": "B2g", "kinetic_energy_and_motion": "Cu 97%"}, {"frequency_cm-1": 196, "symmetry": "A1g", "kinetic_energy_and_motion": "Cu 73%, Y 27%"}], "optical_modes_by_where_symmetry_allows_them": {"Raman": "2A1g + 2B1g + 2B2g + 2Eg", "infrared": "2A2u + 5Eu", "neither Raman nor infrared": "A1u + 2A2g + 2B1u"}}, "ground_state": {"method": "r²SCAN", "program": "dft", "energy_above_hull_meV_per_atom": 0, "magnetic_order": "none"}, "notes_on_the_results": {"notes": ["In r²SCAN the crystal has no gap, so any laser would be in resonance.", "A separate calculation of its harmonic spectrum, by frozen waves, found no imaginary mode at its own wavevectors."]}, "run_times": {"this_property": ["r²SCAN DFPT Γ-point phonons with their ground state (10 atoms, 400 k-points): 12 min on 16 vCPUs (AMD EPYC)."]}}